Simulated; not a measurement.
{"formula": "AcRh2Sn", "space_group": "R-3m", "property": "optical response and colour of a metal", "method": {"name": "r²SCAN", "program": "dft", "known_error": "In our tests on 21 metals, its reflectance near 633 nm missed the measured one by 4 percentage points in the median, but by 19 to 28 in copper, TiN and AuAl₂, and in an earlier test by 38 in VN."}, "notes": ["The spectrum is that of independent particles, without local fields or spin–orbit coupling. The free electrons' damping isn't calculated, but taken as 0.1 eV. The transitions between bands are smeared by 0.1 eV, and their lifetimes, which would smooth peaks and dips, are left out.", "A reflectance is a flat surface's at normal incidence, and the colour is that of its mirror reflection in daylight. They and ε are means over polarisations. The film is free-standing and has that mean ε, and the sunlight is AM1.5G. The sphere is far smaller than the wavelength, and a value for a range is a mean over photon energy. The dip is the lowest clear local minimum from 390 to 750 nm, and its place is only rough.", "The lowest plasmon is taken as the first energy at which ε₁ rises through zero with an ε₂ under 2, or under 5 if that zero is sharp. The strongest peak of energy loss can lie far higher. Over 8 eV ε₁ often grazes zero, so the plasmon can be many eV wide, and another zero could have counted. Its energy hasn't been tested against measurement."], "values": {"unscreened_plasma_energy_of_free_electrons_eV": 3.99, "least_unscreened_plasma_energy_over_polarisations_eV": 2.85, "polarisation_of_plasmon_and_onset": "across c", "lowest_plasmon_eV": 11.49, "interband_onset_eV": null, "reflectance_percent": {"450 nm": 52, "550 nm": 54, "633 nm": 52, "650 nm": 51}, "permittivity_at_633_nm": {"ε1": 1.1, "ε2": 19}, "dip_in_reflectance": {"wavelength_nm": 720, "reflectance_percent": 48}, "interband_ε2": {"0.5 eV": 71, "0.75 eV": 32, "1 eV": 31, "1.25 eV": 22, "1.5 eV": 17, "2 eV": 19, "3 eV": 13, "5 eV": 6.0}, "colour_CIELAB": {"L*": 78, "a*": -2, "b*": 2, "C*": 3}, "sunlight_absorbed_by_an_opaque_piece_percent": 43, "daylight_through_a_10_nm_film_percent": 25, "width_of_hyperbolic_range_eV": 0.0, "absorption_of_a_small_sphere_in_water_um2_per_um3": {"400 to 700 nm": 16, "700 to 1350 nm": 6.7}, "mean_interband_ε2_from_800_to_2500_nm": 31}, "structure": {"cell": {"a": 4.54, "c": 15.426}, "sites": [["Ac", "3a", 0, 0, 0], ["Rh", "6c", 0, 0, 0.2024], ["Sn", "3b", 0, 0, 0.5]], "relaxed_in": "r²SCAN", "starting_structure": "a calculated one from the Alexandria database"}, "ground_state": {"method": "r²SCAN", "program": "dft", "energy_above_hull_meV_per_atom": 0, "magnetic_order": "none"}, "notes_on_the_results": {"notes": ["The free electrons' plasma energy is 3.99 eV (4.5 across c and 2.9 along c). The plasmon is given for light polarised across c, where the crystal conducts best. That polarisation's ε₁ first rises through zero at 1.72 eV, but with an ε₂ of 17 that is too damped to count as a plasmon. The lowest zero that is sharp, or has little loss, is the plasmon at 11.49 eV.", "Up to 8 eV, the mean ε₂ of the transitions between bands has local peaks of 6.6 at 4.8 eV and 6.5 at 7.2 eV. For light polarised across c, the ε₂ of the transitions between bands is already over 1 at 0.3 eV, the lowest energy that is looked at, so no onset is given. A clear window, in which it stays under 1 just above the plasmon, is looked for only where the plasmon lies under 5 eV.", "At 633 nm, by axis, ε is −1.4 + 22i across c and 6.1 + 14i along c. Depending on the polarisation, it reflects 56% across c and 43% along c, a contrast of 13 points.", "Between 0.5 and 5 eV, a small sphere of it in water absorbs with its most prominent peak at 4.20 eV, where its cross-section for each volume is 72 μm² per μm³ and ε is −1.7 + 4.8i for the polarisation that absorbs most. The sphere's plasmon needs ε₁ near −3.5 and a small ε₂.", "From 1.90 eV to 2.81 eV, ε₁ is negative for one polarisation and positive for another, and that is the widest of several such stretches. But to count as hyperbolic it has to be larger in size than ε₂ in both, and no such range is 0.05 eV wide. Within that stretch it comes nearest at 2.44 eV, where ε is −5.8 + 15i across c and 5.9 + 15i along c."]}, "run_times": {"this_property": ["r²SCAN single point with independent-particle optics (4 atoms, 675 k-points, 49 empty bands, k·p interpolation between the k-points): 3.9 min on 4 vCPUs (Intel Xeon)."]}}